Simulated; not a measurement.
{"formula": "InTaSe2", "space_group": "P-6m2", "property": "orbital make-up of the electronic states", "method": {"name": "r²SCAN, with Löwdin's projections of the states", "program": "our DFT code", "known_error": "In our tests on 61 crystals, our DFT code and VASP agreed within 0.05 eV on a centre and 1 point on a share nine times in ten, but another choice of orbitals often changes a share by 10 to 60% of itself, and typically moves a centre by 0.1 eV, or by 0.3 for an early metal's d and 0.7 for a metal's p."}, "notes": ["Our DFT code projects the states on free atoms' orbitals, made orthogonal by Löwdin's method, and our own script averages over energy, so counts and shares are approximate.", "A shell's centre is the mean energy of the middle 80% of its filled states, over all its element's atoms, and its marks are the means around their 10% and 90% points. Its count includes its share of the bonds, so a formally empty shell has one too.", "Energies are from the Fermi level, and states are counted down to −17 eV. A shell may have gaps between its marks, so its centre is a mean and needn't be a level. Weight in a distant band can pull a mark far out, and the centre too.", "Densities of states are of both spins, and are converged to about 5%, except beside narrow peaks and in dips. Those at the Fermi level are averaged over about 0.1 eV, so beside a steep edge they take in its tail.", "The rest of the states lies in shells that aren't named, such as most elements' outer s, or in no orbital, as between the atoms. Most metals' empty p shells aren't projected on, so their neighbours' counts and shares take in part of that weight.", "These states are calculated without spin–orbit coupling, which would split In 5p, Se 4p and Ta 5d.", "The remaining notes are on the crystal's structure and ground state.", "A crystal with this formula and space group has been made, but this one began from another, predicted structure, and needn't have the same arrangement of atoms."], "structure": {"cell": {"a": 3.461, "c": 8.775}, "sites": [["In", "1a", 0, 0, 0], ["Ta", "1b", 0, 0, 0.5], ["Se", "2h", "1/3", "2/3", 0.3103]], "relaxed_in": "r²SCAN", "starting_structure": "a calculated one from the Materials Project"}, "values": {"filled_shells": {"In 5s": {"electrons_per_atom": 1.6, "centre_eV": -4.28, "lower_mark_eV": -7.3, "upper_mark_eV": -1.9}, "In 5p": {"electrons_per_atom": 1.3, "centre_eV": null, "lower_mark_eV": null, "upper_mark_eV": -0.4}, "Ta 5d": {"electrons_per_atom": 4.0, "centre_eV": -2.89, "lower_mark_eV": null, "upper_mark_eV": -0.4}, "Se 4p": {"electrons_per_atom": 4.4, "centre_eV": -3.77, "lower_mark_eV": -6.0, "upper_mark_eV": -1.9}}, "states_at_the_fermi_level_per_eV_per_atom": 0.36, "mean_states_per_eV_per_atom_in_ranges_from_the_fermi_level": {"−1.5 to 0 eV": 0.35, "−0.3 to 0 eV": 0.35, "0 to 0.3 eV": 0.38, "0 to 1.5 eV": 0.25}, "shares_at_the_fermi_level_percent": {"Ta 5d": 39, "In 5p": 31, "Se 4p": 21, "In 5s": 3, "the rest": 7}, "states_at_the_fermi_level_per_eV_per_atom_of_its_element": {"In 5s": 0.041, "In 5p": 0.45, "Ta 5d": 0.57, "Se 4p": 0.15}}, "ground_state": {"method": "r²SCAN", "program": "our DFT code", "energy_above_hull_meV_per_atom": 24, "magnetic_order": "none"}, "notes_on_the_results": {"notes": ["Part of In 5p lies far down, among the s bands, which pull its lower mark down to −11.4 eV, and can pull its centre too, which comes out at −4.35 eV, so neither is given as a value.", "Part of Ta 5d lies far down, among the s bands, which pull its lower mark down to −8.6 eV, so that isn't given as a value.", "Within 1.5 eV of the Fermi level the density of states, per eV and atom and averaged over about 0.1 eV, is highest (0.70) at −0.55 eV. It stays above half of that from −0.93 to −0.18 eV. Within 1.5 eV of the Fermi level it is lowest (0.098) at −1.20 eV.", "The remaining notes are on the crystal's structure and ground state.", "The crystal lies 24 meV per atom above another structure of this formula, one from the Materials Project in space group P-6m2 too but with its atoms arranged differently."]}, "run_times": {"this_property": ["Our DFT code, r²SCAN single point with density of states (4 atoms, 576 k-points, 3,872-point k-mesh for the density of states): 59 s on 4 vCPUs (Intel Xeon)."]}}